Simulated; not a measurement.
{"formula": "CaP4O11", "space_group": "P2_1/c", "property": "spin–orbit splittings at the band edges", "method": {"name": "r²SCAN with spin–orbit coupling", "program": "dft", "known_error": "In our tests on 11 semiconductors with no atom heavier than tellurium, r²SCAN's split-off energies were typically 5% under the measured ones (in Carrier and Wei, arXiv:cond-mat/0403409), while its gaps are usually too narrow, and its spin splittings have had only one test against measurement (Sakano et al., arXiv:1205.3005)."}, "notes": ["The bands, and so the gap, were made self-consistent with spin–orbit coupling, with no atom moved.", "The crystal has an inversion, which with time reversal keeps every level twofold, so no band's spins are split.", "Coordinates of k are in the reciprocal axes of the conventional cell.", "The remaining notes are on the crystal's structure and ground state.", "The gap in r²SCAN is typically 20 to 30% too narrow, by our tests."], "values": {"r²SCAN_gap_without_the_coupling_eV": 6.28, "r²SCAN_gap_with_the_coupling_eV": 6.28, "valence_top_at": "zone-boundary point k = (0.5, 0.5, −0.5)", "conduction_bottom_at": "Γ", "valence_spin_splitting_meV": 0, "valence_spin_splitting_coefficient_α_eV_Å": 0, "conduction_spin_splitting_meV": 0, "conduction_spin_splitting_coefficient_α_eV_Å": 0}, "structure": {"cell": {"a": 8.617, "b": 12.723, "c": 12.157, "beta": 133.01}, "sites": [["Ca", "4e", 0.0057, 0.0282, 0.2358], ["P", "4e", 0.0019, 0.7128, 0.9073], ["P", "4e", 0.3471, 0.1565, 0.604], ["P", "4e", 0.3478, 0.667, 0.2289], ["P", "4e", 0.3581, 0.504, 0.6699], ["O", "4e", 0.0027, 0.6049, 0.864], ["O", "4e", 0.0277, 0.1939, 0.1759], ["O", "4e", 0.1692, 0.2217, 0.575], ["O", "4e", 0.2195, 0.7338, 0.082], ["O", "4e", 0.2244, 0.6093, 0.2505], ["O", "4e", 0.23, 0.5295, 0.7058], ["O", "4e", 0.2706, 0.0127, 0.0166], ["O", "4e", 0.2839, 0.0933, 0.4792], ["O", "4e", 0.4574, 0.0945, 0.7532], ["O", "4e", 0.4979, 0.5987, 0.2276], ["O", "4e", 0.4921, 0.7464, 0.8552]], "relaxed_in": "r²SCAN", "starting_structure": "a calculated one from the Materials Project"}, "ground_state": {"method": "r²SCAN", "program": "dft", "energy_above_hull_meV_per_atom": 0, "magnetic_order": "none"}, "notes_on_the_results": {"notes": ["Without the coupling, neither edge is a threefold level that lies clear of the other bands, so no split-off energy is given."]}, "run_times": {"this_property": ["r²SCAN+SOC single point with band energies (64 atoms, 12 k-points, with a search for the band edges over many further k-points): 76 s on 16 vCPUs (AMD EPYC)."]}}